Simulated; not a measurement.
{"formula": "C11H17ClO2", "space_group": "P-1", "property": "refractive index and optical absorption", "method": {"name": "r²SCAN+rVV10 by independent particles, moved to HSE06's gap, without excitons, local fields, phonons or spin–orbit coupling", "program": "dft", "known_error": "In our tests on three crystals of molecules or rare-gas atoms the refractive index was 6 to 9% too high, partly because their relaxed cells are denser than the measured ones."}, "notes": ["Local fields, which are strong in a molecule or a molecular ion, would lower the index most along its bonds, and can halve the birefringence, though they hardly changed a carbonate's.", "The onsets rest on HSE06's gap, which is too narrow in such crystals, and leave out excitons, which lower a real edge and so take back much of that error, or reverse it. In our two tests, that gap lay 0.3 and 0.4 eV above the measured edge of absorption.", "Coordinates of k are in the reciprocal axes of the conventional cell.", "The remaining notes are on the crystal's structure and ground state.", "In a crystal of molecules, the gap in r²SCAN+rVV10 was typically 35 to 45% narrower than by G₀W₀ in our tests."], "caution": "The crystal's structure or ground state is in some doubt; see the notes after the results.", "values": {"refractive_index_at_long_wavelengths": 1.65, "electronic_permittivity": 2.72, "refractive_index_at_589_nm": 1.67, "refractive_index_at_589_nm_by_polarisation": {"at 38° from a": 1.61, "nearly perpendicular to the ac plane": 1.65, "at 47° from c": 1.74}, "birefringence_at_long_wavelengths": 0.121, "birefringence_at_589_nm": 0.135, "abbe_number": 49, "onset_of_direct_absorption_at_1_per_μm_eV": 5.64, "onset_above_band_gap_eV": 0.05, "onset_of_direct_absorption_at_10_per_μm_eV": 5.65, "direct_absorption_at_589_nm_per_μm": 0, "efficiency_of_an_ideal_solar_cell_0.5_μm_thick_by_direct_absorption_percent": 0.0}, "structure": {"cell": {"a": 5.982, "b": 6.762, "c": 13.295, "alpha": 77.88, "beta": 80.29, "gamma": 85.09}, "sites": [["C", "2i", 0.1176, 0.3066, 0.2051], ["C", "2i", 0.0467, 0.2783, 0.8347], ["C", "2i", 0.1589, 0.18, 0.6239], ["C", "2i", 0.0966, 0.3944, 0.6428], ["C", "2i", 0.1264, 0.658, 0.1009], ["C", "2i", 0.2122, 0.4441, 0.1026], ["C", "2i", 0.1763, 0.4193, 0.7451], ["C", "2i", 0.1322, 0.6385, 0.7605], ["C", "2i", 0.4138, 0.1366, 0.61], ["C", "2i", 0.4334, 0.3656, 0.7353], ["C", "2i", 0.5018, 0.1582, 0.7084], ["H", "2i", 0.0589, 0.928, 0.4449], ["H", "2i", 0.1403, 0.1496, 0.1947], ["H", "2i", 0.0785, 0.0717, 0.6905], ["H", "2i", 0.0937, 0.1177, 0.8467], ["H", "2i", 0.0885, 0.5799, 0.3492], ["H", "2i", 0.2174, 0.3184, 0.2654], ["H", "2i", 0.1642, 0.3939, 0.0361], ["H", "2i", 0.0851, 0.6314, 0.5301], ["H", "2i", 0.2305, 0.6593, 0.8198], ["H", "2i", 0.199, 0.7387, 0.6878], ["H", "2i", 0.3977, 0.4346, 0.0905], ["H", "2i", 0.4533, 0.984, 0.5943], ["H", "2i", 0.4387, 0.0374, 0.7734], ["H", "2i", 0.313, 0.8634, 0.3017], ["H", "2i", 0.4922, 0.2447, 0.5426], ["H", "2i", 0.4833, 0.518, 0.3268], ["H", "2i", 0.4911, 0.375, 0.8078], ["O", "2i", 0.0714, 0.1546, 0.5327], ["O", "2i", 0.2011, 0.5324, 0.5558], ["Cl", "2i", 0.2735, 0.8371, 1.0025]], "relaxed_in": "r²SCAN+rVV10", "starting_structure": "a measured one from the Crystallography Open Database"}, "ground_state": {"method": "r²SCAN+rVV10", "program": "dft", "energy_above_hull_meV_per_atom": 142, "magnetic_order": "none"}, "notes_on_the_results": {"notes": ["Every transition is moved up by 1.02 eV, which makes the least direct gap 5.64 eV, as in HSE06. The band gap in HSE06 is 5.59 eV, and without phonons nothing is absorbed between the two.", "The transition across r²SCAN+rVV10's least direct gap, at a point near k = (0.28, 0.33, 0.69), is allowed: its Kane energy 2|p|²/m is 1.26 eV, as a mean over polarisations.", "Some polarisation reaches 1 per μm at 5.64 eV, and at 6.43 eV all of them do, a spread of 0.79 eV. The first polarisation lies at 46° from c and the last at 41° from a, 90° apart.", "Up to 13 eV, the mean ε₂, smoothed by 0.1 eV, has peaks of 1.9 at 5.9 eV, 0.84 at 6.7 eV and 2.9 at 10.9 eV.", "The remaining notes are on the crystal's structure and ground state.", "The crystal's relaxation moved far from the starting structure.", "Its cell's b ends 6% shorter than in the measured structure from which it began. The calculation leaves out thermal and zero-point expansion."]}, "run_times": {"this_property": ["HSE06 single point with band energies (62 atoms, 12 k-points, bands at 9 k-points): 30 s on 16 vCPUs (AMD EPYC).", "r²SCAN+rVV10 single point with independent-particle optics (62 atoms, 40 k-points, 20-point k-mesh for the optics, 216 bands, k·p interpolation between the k-points): 35 s on 16 vCPUs (AMD EPYC).", "r²SCAN+rVV10 single point with independent-particle optics (62 atoms, 40 k-points, 1 k-point for the optics, 95 empty bands): 32 s on 16 vCPUs (AMD EPYC).", "Together these used 26 vCPU-minutes."]}}